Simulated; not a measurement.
{"material": "amorphous SiO₂/largely crystalline HfO₂ with an oxide layer of Nb", "family": "dipole layers between amorphous silica and largely crystalline hafnia", "design": {"dopant": "Nb", "codopant": null, "share": 50}, "added_cations_1e14_per_cm2": {"Nb": 7.26}, "method": "Learned potentials made this structure. NEP89 quenched the two films, and PET-MAD relaxed them, and then, with every mass set to 25 u, melted the middle of the stack at 5000 K, held it at 3200 K for 4.5 ps, cooled it to 1400 K in 9 ps and then to 100 K, and relaxed it. r²SCAN at 500 eV (PAW, Γ point, dipole correction) then relaxed it for up to 12 steps, towards 0.12 eV/Å. Atoms tagged 0 stayed where the potentials put them, and those tagged 2 moved as one body. The undoped stacks' and crystalline oxides' values were calculated beforehand in the DFT code, with the same PAW files. A threshold shift is the vacuum step of a blank, which is the same stack with a layer of HfO₂, less this stack's.", "check_against_measurements": "This method missed its check: for six elements, differences between mean shifts were 0.32 V off, where 0.25 was allowed and predicting no change gives 0.44. That supports a large change's direction, and not its size. The other quantities are unchecked. No measured shift was compared for Nb.", "limits": "There is no silicon channel, gate metal or fixed charge, and the layer was put at the interface by hand. The potentials have no explicit long-range electrostatics. PET-MAD's energies favour large dipoles more than r²SCAN's do, so it probably exaggerates differences between layers. The slab's free faces can set its gap. The melt's height is fixed by an assumed volume for each oxide, which the added thickness mostly repeats.", "note": "This is one small glass. Its step scatters from glass to glass by 0.6 to 1.2 V, depending on the layer, so only the mean of many is a prediction. A state's shares are as the DFT code divides it among the atoms, and another division would give other shares.", "zero_of_the_shifts": "The blank only adds HfO₂ to HfO₂, which should shift nothing, yet its vacuum step lies 0.26 ± 0.05 V from that of the stack with no layer, for an unknown cause. So the zero of these shifts is unsure by about that much, and those from the blank were mostly more negative than the measured ones. This layer's mean shift is negative from the blank and positive from the stack with no layer, so the calculation doesn't show which way it moves a threshold.", "threshold_shift_of_all_cells_V": {"mean": -0.194, "standard_error": 0.054, "cells": 128, "mean_from_the_stack_with_no_layer": 0.071}, "r2SCAN": {"vacuum_step_hafnia_less_silica_eV": -1.074, "slab_gap_eV": 2.897, "highest_filled_state_shares": {"Si": 0.0, "O": 0.95, "Hf": 0.05, "Nb": 0.0}, "lowest_empty_state_shares": {"Si": 0.01, "O": 0.32, "Hf": 0.01, "Nb": 0.66}, "threshold_shift_V": -0.901, "largest_force_left_eV_per_angstrom": 0.269, "dopants": {"Nb": {"effective_coordination_number": 4.51, "oxygen_bond_angstrom": 1.906, "share_of_its_oxygens_on_Si": 0.37, "share_of_its_oxygens_on_Hf": 0.3}}, "Si_O_Si_bridges": 44, "oxygens_on_one_Si": 9, "O_O_bonds": 0}, "structure_from_the_learned_potentials": {"cell_angstrom": [10.5, 10.5, 30.0], "elements": "Si Si O O O Si O Si Si O O Si O O Si O O O O O O Si O O Si Si Si Si O O O Si O O O O Si O Si O O O O O Si O O O Si O O Si O Si O O Si O O O Si O Si O O O O O Si O Si O O O O Hf O Hf O Hf O O Hf O Hf Hf O O Hf O O O Hf O Hf O Hf O O O Hf O Hf O Hf Hf O Hf O O O O O O O O O O O O Hf O O O O Hf Hf O O Hf O O O Hf Hf Hf O Hf O O Hf O O O Nb O O O O O O O O Nb Nb O Nb O O O O O Nb O Nb O O Nb O O O Nb", "tags": "0110110001000111101101101011110110011101111111001001001110100000110001002121111122221222211212122111112211122121112121212212121212222122211122111111111111111111111111111111", "positions_angstrom": [[5.265, 9.789, 6.328], [7.615, 5.719, 9.4], [7.255, 4.608, 19.11], [4.364, 3.748, 6.732], [8.716, 5.263, 10.516], [1.751, 4.737, 12.512], [2.082, 4.79, 7.383], [4.171, 7.804, 8.341], [0.012, 1.104, 7.054], [4.026, 9.978, 11.898], [4.382, 6.175, 8.06], [0.307, 8.926, 6.063], [2.952, 1.602, 7.537], [9.816, 1.621, 13.244], [9.494, 8.436, 11.52], [7.592, 4.035, 14.917], [6.677, 5.825, 13.084], [5.263, 8.869, 7.705], [9.906, 2.986, 11.054], [0.333, 7.852, 12.234], [6.665, 4.502, 8.853], [4.075, 8.409, 11.478], [1.746, 2.917, 9.283], [0.81, 10.486, 6.166], [0.318, 2.201, 12.137], [8.231, 9.89, 6.3], [1.585, 7.463, 13.181], [6.809, 6.968, 11.948], [0.886, 5.155, 11.185], [1.214, 1.068, 11.461], [0.596, 0.721, 8.552], [6.606, 5.26, 14.599], [7.071, 6.436, 15.678], [3.448, 6.298, 5.692], [4.139, 8.991, 5.401], [9.396, 9.959, 11.998], [2.85, 0.739, 11.619], [5.809, 3.456, 11.242], [2.056, 1.378, 8.87], [2.898, 7.646, 12.244], [9.395, 8.212, 9.909], [9.765, 9.444, 14.714], [6.622, 6.588, 10.385], [10.163, 6.644, 15.723], [10.12, 4.461, 10.438], [3.656, 2.134, 11.851], [1.498, 8.148, 5.272], [10.365, 4.466, 8.859], [8.588, 2.957, 15.561], [6.758, 9.815, 5.641], [2.825, 8.132, 7.482], [5.548, 3.646, 9.608], [8.307, 6.558, 8.152], [2.994, 7.885, 5.875], [4.067, 8.053, 9.925], [2.942, 0.532, 9.932], [4.156, 3.593, 11.452], [8.932, 0.849, 6.691], [1.496, 5.895, 13.592], [9.318, 9.075, 5.374], [3.603, 5.219, 6.952], [0.397, 2.699, 6.944], [4.455, 2.186, 7.339], [5.073, 0.924, 6.502], [4.022, 4.176, 9.901], [1.244, 3.275, 12.935], [5.297, 2.321, 8.738], [10.45, 8.149, 7.481], [1.056, 3.74, 8.053], [5.56, 8.06, 12.184], [9.045, 8.014, 8.311], [8.076, 9.159, 7.733], [2.003, 5.683, 24.668], [1.22, 1.183, 16.02], [8.998, 5.683, 24.665], [3.724, 6.021, 20.571], [0.387, 2.099, 18.662], [2.068, 3.411, 19.413], [2.019, 3.768, 17.218], [7.217, 0.711, 20.577], [8.992, 2.873, 24.724], [1.997, 0.432, 24.674], [0.25, 1.724, 24.302], [0.253, 0.471, 22.719], [8.879, 3.335, 19.303], [9.005, 9.562, 23.205], [9.003, 0.434, 24.676], [0.249, 3.197, 22.916], [3.75, 6.973, 24.301], [5.474, 1.834, 20.882], [2.46, 0.486, 13.409], [5.5, 8.123, 24.728], [7.223, 5.924, 20.601], [5.496, 0.432, 24.661], [1.931, 8.54, 19.373], [7.258, 0.465, 22.718], [2.001, 4.31, 23.197], [5.479, 4.583, 21.037], [5.547, 7.122, 20.7], [9.005, 9.838, 21.041], [5.495, 3.291, 19.391], [5.476, 9.836, 21.054], [8.996, 4.308, 23.199], [7.236, 5.719, 22.718], [0.179, 5.971, 20.581], [3.713, 0.765, 20.598], [8.862, 7.123, 20.732], [5.493, 4.312, 23.201], [2.003, 2.875, 24.725], [8.942, 4.584, 21.063], [2.001, 8.125, 24.727], [6.936, 9.195, 15.198], [3.72, 4.695, 19.066], [7.165, 2.108, 19.086], [7.255, 8.443, 22.916], [0.181, 7.368, 19.066], [5.496, 5.68, 24.679], [3.734, 2.183, 19.087], [3.738, 0.463, 22.713], [9.071, 1.852, 20.679], [5.501, 9.554, 23.198], [5.493, 2.873, 24.725], [0.211, 9.871, 19.086], [3.752, 8.439, 22.908], [8.208, 7.692, 12.215], [3.745, 1.723, 24.294], [0.26, 0.702, 20.583], [3.748, 3.187, 22.9], [7.192, 9.769, 19.12], [7.25, 6.972, 24.303], [0.253, 8.443, 22.906], [0.255, 5.72, 22.714], [7.243, 3.193, 22.906], [9.031, 8.629, 19.351], [0.253, 6.976, 24.296], [2.002, 9.561, 23.199], [3.755, 5.716, 22.717], [5.362, 8.647, 19.368], [8.175, 1.453, 15.131], [4.435, 8.243, 14.602], [7.246, 1.726, 24.297], [9.006, 8.123, 24.728], [2.031, 4.609, 21.056], [1.915, 1.883, 20.791], [0.538, 2.692, 16.789], [10.158, 3.326, 15.216], [1.951, 7.096, 20.828], [5.318, 8.4, 17.174], [4.922, 0.685, 14.463], [1.711, 8.22, 14.631], [1.951, 9.827, 21.045], [8.94, 3.006, 17.194], [3.369, 4.675, 12.343], [0.147, 8.25, 16.006], [8.768, 0.169, 13.716], [0.187, 4.522, 19.187], [5.655, 9.668, 13.874], [5.086, 4.861, 14.897], [8.943, 8.652, 17.139], [3.701, 9.874, 19.147], [3.667, 7.421, 19.026], [5.317, 3.629, 17.286], [2.99, 0.984, 15.061], [1.755, 8.343, 17.172], [3.963, 4.311, 16.356], [3.483, 6.229, 16.436], [7.228, 7.325, 18.588], [3.543, 8.106, 16.234], [3.387, 2.838, 15.269], [7.034, 10.448, 12.881], [3.375, 10.105, 16.227], [7.179, 7.934, 16.742]]}, "structure_after_r2SCAN": {"cell_angstrom": [10.5, 10.5, 30.0], "elements": "Si Si O O O Si O Si Si O O Si O O Si O O O O O O Si O O Si Si Si Si O O O Si O O O O Si O Si O O O O O Si O O O Si O O Si O Si O O Si O O O Si O Si O O O O O Si O Si O O O O Hf O Hf O Hf O O Hf O Hf Hf O O Hf O O O Hf O Hf O Hf O O O Hf O Hf O Hf Hf O Hf O O O O O O O O O O O O Hf O O O O Hf Hf O O Hf O O O Hf Hf Hf O Hf O O Hf O O O Nb O O O O O O O O Nb Nb O Nb O O O O O Nb O Nb O O Nb O O O Nb", "tags": "0110110001000111101101101011110110011101111111001001001110100000110001002121111122221222211212122111112211122121112121212212121212222122211122111111111111111111111111111111", "positions_angstrom": [[5.265, 9.789, 6.328], [7.546, 5.774, 9.383], [6.522, 5.304, 18.829], [4.364, 3.748, 6.732], [8.65, 5.37, 10.499], [1.649, 4.825, 12.489], [2.082, 4.79, 7.383], [4.171, 7.804, 8.341], [0.012, 1.104, 7.054], [3.908, 10.081, 11.889], [4.382, 6.175, 8.06], [0.307, 8.926, 6.063], [2.952, 1.602, 7.537], [9.757, 1.65, 13.274], [9.288, 8.535, 11.504], [6.81, 4.163, 14.863], [6.463, 5.934, 12.971], [5.263, 8.869, 7.705], [9.74, 3.11, 11.094], [0.029, 7.852, 12.286], [6.665, 4.502, 8.853], [3.87, 8.484, 11.45], [1.754, 2.922, 9.274], [0.81, 10.486, 6.166], [0.169, 2.299, 12.133], [8.231, 9.89, 6.3], [1.333, 7.57, 13.172], [6.586, 7.09, 11.859], [0.778, 5.242, 11.183], [1.054, 1.238, 11.331], [0.596, 0.721, 8.552], [6.085, 5.545, 14.489], [6.561, 6.692, 15.586], [3.448, 6.298, 5.692], [4.139, 8.991, 5.401], [9.199, 10.067, 11.958], [2.657, 0.847, 11.598], [5.707, 3.488, 11.235], [2.056, 1.378, 8.87], [2.588, 7.849, 12.16], [9.336, 8.263, 9.901], [9.379, 9.594, 14.742], [6.5, 6.661, 10.291], [9.798, 6.837, 15.826], [10.03, 4.543, 10.419], [3.506, 2.226, 11.787], [1.498, 8.148, 5.272], [10.365, 4.466, 8.859], [7.996, 3.216, 15.363], [6.758, 9.815, 5.641], [2.825, 8.132, 7.482], [5.528, 3.659, 9.594], [8.307, 6.558, 8.152], [2.994, 7.885, 5.875], [3.934, 8.106, 9.902], [2.863, 0.513, 9.957], [4.05, 3.663, 11.365], [8.932, 0.849, 6.691], [1.438, 5.986, 13.594], [9.318, 9.075, 5.374], [3.603, 5.219, 6.952], [0.397, 2.699, 6.944], [4.455, 2.186, 7.339], [5.073, 0.924, 6.502], [3.994, 4.22, 9.807], [1.128, 3.362, 12.942], [5.297, 2.321, 8.738], [10.45, 8.149, 7.481], [1.056, 3.74, 8.053], [5.318, 8.106, 12.129], [9.045, 8.014, 8.311], [8.076, 9.159, 7.733], [1.255, 6.432, 24.391], [0.802, 1.757, 15.732], [8.25, 6.432, 24.388], [2.999, 6.724, 20.322], [-0.08, 2.635, 18.352], [1.366, 4.08, 19.145], [1.408, 4.389, 16.866], [6.499, 1.416, 20.302], [8.243, 3.622, 24.447], [1.249, 1.181, 24.397], [-0.499, 2.473, 24.025], [-0.495, 1.22, 22.442], [8.103, 4.037, 18.983], [8.257, 10.311, 22.928], [8.255, 1.183, 24.399], [-0.5, 3.946, 22.639], [3.002, 7.722, 24.023], [4.748, 2.557, 20.645], [2.21, 0.58, 13.279], [4.752, 8.871, 24.45], [6.51, 6.657, 20.315], [4.748, 1.181, 24.384], [1.268, 9.265, 19.114], [6.51, 1.214, 22.441], [1.253, 5.059, 22.92], [4.77, 5.325, 20.77], [4.819, 7.844, 20.516], [8.27, 10.578, 20.776], [4.753, 3.992, 19.172], [4.764, 10.565, 20.771], [8.248, 5.057, 22.922], [6.488, 6.468, 22.441], [-0.532, 6.619, 20.248], [3.002, 1.462, 20.329], [8.244, 7.826, 20.477], [4.745, 5.061, 22.924], [1.255, 3.624, 24.448], [8.218, 5.303, 20.754], [1.252, 8.874, 24.449], [6.487, 9.456, 14.973], [3.004, 5.356, 18.866], [6.409, 2.8, 18.816], [6.507, 9.192, 22.638], [-0.519, 7.997, 18.548], [4.748, 6.429, 24.402], [3.024, 2.851, 18.818], [2.99, 1.212, 22.436], [8.384, 2.568, 20.325], [4.753, 10.303, 22.92], [4.745, 3.622, 24.448], [-0.515, 10.496, 18.837], [3.003, 9.188, 22.63], [7.947, 7.862, 12.134], [2.997, 2.472, 24.017], [-0.437, 1.407, 20.294], [2.999, 3.936, 22.623], [6.506, 10.462, 18.864], [6.502, 7.721, 24.025], [-0.495, 9.192, 22.628], [-0.493, 6.469, 22.436], [6.495, 3.942, 22.629], [8.28, 9.312, 19.12], [-0.495, 7.725, 24.019], [1.254, 10.31, 22.922], [3.006, 6.465, 22.439], [4.686, 9.304, 19.125], [7.788, 1.676, 14.921], [3.997, 8.786, 14.418], [6.498, 2.475, 24.019], [8.257, 8.872, 24.451], [1.248, 5.337, 20.766], [1.205, 2.612, 20.57], [-0.007, 3.21, 16.506], [9.496, 3.736, 14.934], [1.164, 7.814, 20.516], [4.731, 8.896, 16.958], [4.608, 1.149, 14.286], [1.365, 8.37, 14.59], [1.235, 10.562, 20.766], [8.372, 3.351, 16.979], [3.248, 4.763, 12.219], [-0.478, 8.467, 16.242], [8.514, 0.319, 13.644], [-0.54, 5.125, 18.855], [5.243, 10.142, 13.609], [4.491, 5.433, 14.613], [8.216, 9.04, 16.966], [3.001, 10.546, 18.896], [2.988, 8.096, 18.813], [4.67, 4.309, 17.07], [2.574, 1.424, 14.875], [1.24, 9.035, 16.982], [3.354, 4.877, 16.057], [2.979, 6.788, 16.309], [6.508, 7.973, 18.514], [2.918, 8.609, 15.924], [3.019, 3.245, 15.1], [6.787, 10.708, 12.733], [2.971, 10.66, 16.097], [6.488, 8.318, 16.501]]}, "run_times": ["melt and quench of 2 cells with the learned potential PET-MAD, 64 runs (172 atoms): 2,460 to 5,323 s each on 4 vCPUs (AMD EPYC, Intel Xeon).", "r²SCAN relaxation, 128 runs (172 atoms): 103 to 619 s each on 16 vCPUs (AMD EPYC, Intel Xeon).", "HSE06 single point, 4 runs (172 atoms): 422 to 573 s each on 16 vCPUs (AMD EPYC)."]}